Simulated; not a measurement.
{"formula": "Tl2BaFe3F12", "space_group": "C2/m", "property": "relaxed structure and formation energy", "method": {"name": "r²SCAN+U (U = 2.5 eV on Fe)", "program": "our DFT code", "known_error": "On oxides and halides with a U in our tests, it missed measured formation enthalpies by 0.03 eV per atom and volumes by 1% on average. Its competing phases and elements may have used any of our builds. Put on one zero, their energies agreed within 0.13 meV per atom in nine of ten, but about one magnetic run in fifty ended in another state."}, "notes": ["A learned potential took the relaxation's first steps, and DFT finished it. No distortion of lower symmetry was looked for, except any that an order of spins or orbitals brings, so the crystal may be unstable against one.", "The values with spin–orbit coupling rest on a further run, with no atom moved and the spins started along c. All the others leave it out. In our tests on six compounds, our DFT code and VASP differed by 0.01 eV per atom on average in the coupling's effect on the formation energy.", "The hull is built from a list of measured and predicted phases of these elements, in the same method. Most of those were relaxed by a learned potential and then loosely by DFT, which in a few left the potential's cell as it was.", "The energies of the metals with a U, and of O₂, F₂ and Cl₂, each have a shift that is fitted to measured formation enthalpies.", "In our tests on fluorides of Cr and Co, the method favoured the metal's higher valence by about 0.2 eV per metal atom, which bears on the energy above the hull.", "A label such as Fe1 counts that element's sites, in the structure's order.", "The formation energy is relative to hcp Tl, bcc Ba, Fe's fitted energy and F₂'s fitted energy.", "Our list of phases has no other structure of this formula, so none was compared.", "In our tests on five chlorides and bromides, the gap in r²SCAN with a U was up to 1.5 eV too narrow. We have tested no fluoride, whose gap may be several eV too narrow.", "r²SCAN+U can choose the wrong magnetic order, or give one to a crystal that really has none.", "With a U, an order of the d orbitals can distort a crystal far more than it really does."], "caution": "Some of these results are doubtful; see the notes after them.", "values": {"formation_energy_eV_per_atom": -2.758, "energy_above_hull_meV_per_atom": 8, "band_gap_eV": 0.64, "gap_is_direct": true, "least_direct_gap_eV": 0.64, "density_g_per_cm3": 5.39, "volume_Å3_per_atom": 16.12, "magnetic_order": "ferrimagnetic", "kind_of_order_is_decided_in_this_method": false, "net_moment_μB_per_formula_unit": 4.0, "formation_energy_with_spin_orbit_eV_per_atom": -2.736, "band_gap_with_spin_orbit_eV": 0.64, "dimensions_of_bonding": 3, "is_polar": false, "nearest_neighbours_Å": {"Fe–F": 1.91, "Tl–F": 2.52, "Ba–F": 2.68}, "neighbours": {"Tl": "3 F (1 at 2.52 and 2 at 2.62 Å) [distorted TlF₃ trigonal pyramid]", "Ba": "12 F at 2.68 to 3.03 Å", "Fe1": "6 F (2 at 1.95 and 4 at 2.13 Å) [FeF₆ octahedron, angles 85 to 95°]", "Fe2": "6 F (2 at 1.91, 2 at 1.93 and 2 at 1.98 Å) [FeF₆ octahedron, angles 87 to 93°]", "F1 and F4": "1 Fe at 1.91 to 1.95 Å, 1 Tl at 2.52 to 2.62 Å and 1 Ba at 2.68 to 2.74 Å", "F2 and F3": "2 Fe at 1.93 to 2.13 Å (142 to 146° apart) and 1 Ba at 2.91 to 3.03 Å"}, "shortest_distances_of_other_pairs_Å": {"Ba–Fe": 3.61, "Fe–Fe": 3.79}, "lowest_mixture_of_other_formulas": [{"formula": "Ba7Fe7F34", "space_group": "C2/m", "share_of_atoms": 0.381, "formation_energy_eV_per_atom": -3.365, "structure_is_from": "the Materials Project"}, {"formula": "TlFeF4", "space_group": "C2/c", "share_of_atoms": 0.381, "formation_energy_eV_per_atom": -2.45, "structure_is_by_analogy": true}, {"formula": "TlFeF3", "space_group": "Cmmm", "share_of_atoms": 0.238, "formation_energy_eV_per_atom": -2.315, "structure_is_from": "the Materials Project"}], "energy_above_that_mixture_meV_per_atom": 8}, "structure": {"cell": {"a": 12.295, "b": 7.59, "c": 7.238, "beta": 120.76}, "sites": [["Tl", "4i", 0.3712, 0, 0.6007], ["Ba", "2a", 0, 0, 0], ["Fe", "2c", 0, 0, 0.5], ["Fe", "4e", 0.25, 0.25, 0], ["F", "4i", 0.1343, 0, 0.4309], ["F", "4i", 0.2691, 0, 0.0907], ["F", "8j", 0.0881, 0.1895, 0.7523], ["F", "8j", 0.1609, 0.2822, 0.1501]], "relaxed_in": "r²SCAN+U (U = 2.5 eV on Fe)", "before_relaxation": {"source": "a calculated one from the Alexandria database", "space_group": "R-3m", "cell": {"a": 7.729, "c": 17.634}, "sites": [["Tl", "6c", 0, 0, 0.3768], ["Ba", "3a", 0, 0, 0], ["Fe", "9d", 0.5, 0, 0.5], ["F", "18h", 0.1212, 0.8788, 0.1464], ["F", "18h", 0.1441, 0.8559, 0.724]]}}, "notes_on_the_results": {"notes": ["The crystal's relaxation began in space group R-3m with 18 atoms in the primitive cell, and didn't keep that symmetry.", "Through its 3 F, Tl shares corners with 3 Ba and 3 Fe. Through its 12 F, Ba shares faces with 6 Fe, and corners with 6 Tl. Through its 6 F, each Fe shares faces with 2 Ba, and corners with 2 Tl and 4 Fe (Fe–F–Fe 142 to 146°).", "The magnetic order is undecided, since the lowest states are too close to rank with confidence.", "Occupations of the d shells' natural orbitals, out of 1 for each spin, with U = 2.5 eV on Fe: Fe2, majority 1.00, 0.99 × 4 and minority 0.22, 0.18, 0.10, 0.08 × 2; Fe1, majority 1.00 × 3, 0.99 × 2 and minority 0.97, 0.11, 0.05, 0.03 × 2.", "The electrons with a U may settle in several states, and this is the lowest that a search found in this cell. The orbitals with a U have less symmetry than the starting structure, and the atoms were free to follow.", "The band gap is direct, at the zone-boundary point k = (0.5, 0.5, −0.5). Both edges of the gap belong to the minority spin. Here k is in the reciprocal axes of the conventional cell."]}, "run_times": {"relaxation_and_ground_state": ["The learned potential PET-OMat, first guess at the structure, which DFT may not use (18 atoms): 11 s on 4 vCPUs (Intel Xeon).", "Our DFT code, r²SCAN+U single point, 12 runs (18 atoms): from 10 s (4×4×4 k-mesh, light settings) to 62 s (36 k-points, spin-polarised) on 4 vCPUs (Intel Xeon), summing to 6.9 min.", "Our DFT code, r²SCAN+U single point, 16 runs (spin-polarised): from 6 s (18 atoms, 48 k-points, light settings) to 44 s (36 atoms, 24 k-points, light settings) on 16 vCPUs, summing to 5.1 min.", "Our DFT code, r²SCAN+U search for the lowest filling of the orbitals, 3 runs (18 atoms, spin-polarised, light settings): from 35 s (12 k-points) to 8.9 min (2×2×2 k-mesh) on 4 vCPUs (Intel Xeon), summing to 16 min.", "Our DFT code, r²SCAN+U relaxation, 14 runs (spin-polarised): from 11 s (18 atoms, 5×5×5 k-mesh, 2 steps) to 4.6 min (36 atoms, 32 k-points, 11 steps) on 16 vCPUs, summing to 18 min.", "Our DFT code, r²SCAN+U single point with band energies, 4 runs (18 atoms, spin-polarised): from 32 s (144 k-points, bands at 15 k-points) to 57 s (144 k-points, bands at 248 k-points) on 16 vCPUs (Intel Xeon), summing to 2.9 min.", "Our DFT code, r²SCAN+U+SOC single point with band energies (18 atoms, 48 k-points, bands at 16 k-points): 54 s on 16 vCPUs (Intel Xeon).", "Together these used 8.8 vCPU-hours."]}}